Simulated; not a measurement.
{"formula": "SrSe3", "space_group": "Pc", "property": "electric field gradients and quadrupole couplings", "method": {"name": "r²SCAN+rVV10", "program": "dft", "known_error": "In our tests on 74 crystals, 83 quadrupole couplings of various elements lay typically 10% from the measured ones, and within 25% four times in five, though small ones can be far off."}, "notes": ["The gradients are for atoms at rest. Vzz is the tensor's principal value of largest size. A coupling is the size of eQVzz/h, for the isotope's tabulated quadrupole moment Q (Stone, IAEA, INDC(NDS)-0833, 2021). A site's number counts its element's sites in the structure's order."], "caution": "The crystal's structure or ground state is in some doubt; see the notes after the results.", "values": {"sites": {"Sr": {"Vzz_1e21_V_per_m2": -3.13, "asymmetry": 0.25, "Vzz_axis": "at 29° to its shortest bond (to Se)", "isotope": "87Sr", "quadrupole_coupling_size_MHz": 23.1, "highest_NQR_line_MHz": 3.82}, "Se1": {"Vzz_1e21_V_per_m2": -58.5, "asymmetry": 0.31}, "Se2": {"Vzz_1e21_V_per_m2": 60.4, "asymmetry": 0.06}, "Se3": {"Vzz_1e21_V_per_m2": 56.3, "asymmetry": 0.11}}}, "structure": {"cell": {"a": 5.279, "b": 7.351, "c": 7.458, "beta": 128.67}, "sites": [["Sr", "2a", 0, 0.2412, 0], ["Se", "2a", 0.0123, 0.2088, 0.4639], ["Se", "2a", 0.3176, 0.4052, 0.7881], ["Se", "2a", 0.607, 0.1036, 0.4906]], "relaxed_in": "r²SCAN+rVV10", "starting_structure": "a calculated one from the Alexandria database"}, "ground_state": {"method": "r²SCAN+rVV10", "program": "dft", "energy_above_hull_meV_per_atom": 45, "magnetic_order": "none"}, "notes_on_the_results": {"notes": ["The remaining notes are on the crystal's structure and ground state.", "Another structure of this formula, one built by analogy with a form of BaSe₃, in space group P-42_1m, lies 13 meV per atom below the crystal.", "At its size, the gap in r²SCAN+rVV10 is typically 20 to 40% too narrow, by our tests, and can be under half the real one."]}, "run_times": {"this_property": ["r²SCAN+rVV10 single point with electric field gradients (8 atoms, 168 k-points): 20 s on 4 vCPUs (AMD EPYC)."]}}